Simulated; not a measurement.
{"formula": "CaN2", "space_group": "I4/mmm", "property": "a calculation that gave no result", "of": {"calculation": "magnetocrystalline anisotropy", "settings": {"functional": "r2SCAN", "self-consistent": false}}, "method": {"name": "magnetocrystalline anisotropy, for the crystal as relaxed in r²SCAN", "program": "dft"}, "caution": "The crystal's structure or ground state is in some doubt; see the notes after the results.", "structure": {"cell": {"a": 3.603, "c": 5.96}, "sites": [["Ca", "2a", 0, 0, 0], ["N", "4e", 0, 0, 0.3943]], "relaxed_in": "r²SCAN", "starting_structure": "a calculated one from the Materials Project"}, "ground_state": {"method": "r²SCAN", "program": "dft", "energy_above_hull_meV_per_atom": 0, "magnetic_order": "antiferromagnetic"}, "notes_on_the_results": {"notes": ["The anisotropy is not settled, since the spins' response to spin–orbit coupling could not be solved.", "The remaining notes are on the crystal's structure and ground state.", "Only some starts reach its moments, and DFT often gives such a metal moments that the real one lacks, so this one's may not be real.", "The ground state's bands, in r²SCAN, touch or overlap only slightly, and that functional can close a real gap."]}, "run_times": {"this_calculation": ["r²SCAN single point with force-theorem magnetic anisotropy, stopped by an error (6 atoms, 500 k-points, spin-polarised): 6 s on 16 vCPUs (AMD EPYC)."]}}